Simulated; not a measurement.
{"formula": "Ba2HfSe2S2", "space_group": "I4/mmm", "property": "point defect", "of": {"defect": "F on Se's site"}, "method": {"name": "HSE06 supercell at one k-point, with the atoms held where r²SCAN+rVV10 left them after a search in PBEsol, and corrected for its size", "program": "VASP 6.6.1, with our DFT code for the band gap and the permittivities, and pydefect 0.10.1 for the correction"}, "notes": ["Charges from +1 to −1 were calculated, in a supercell of 56 atoms whose images lie 9.9 Å apart. There, at one mean-value k-point, away from Γ, VASP relaxed ten defect structures with PBEsol, and then, with r²SCAN+rVV10, the best at each charge that the defect held. A relaxation stops, often at its first step in the second functional, once it is predicted to gain under 4 meV more in the first or 8 meV in the second, and that gain is counted. One that runs out of steps may have up to 50 meV left. The size correction (after Kumagai and Oba) uses a static permittivity of 17 to 30 by axis.", "Only the nearest neighbours are listed, so longer bonds may be left out.", "A shallow level's depth isn't the hybrid's own, since the model takes its mass and permittivity from the study in r²SCAN.", "The remaining notes are on the crystal's structure and ground state.", "With spin–orbit coupling a gap in r²SCAN+rVV10 is usually too narrow, so it needn't be nearer the real one than the gap without."], "caution": "The crystal's structure or ground state is in some doubt; see the notes after the results.", "values": {"host_band_gap_eV": 1.41, "stable_charges": [1, 0], "transition_levels": [{"charges": "+1/0", "above_valence_band_eV": 1.41, "below_conduction_band_eV": 0.0, "kind": "shallow donor"}]}, "structure": {"cell": {"a": 4.939, "c": 16.352}, "sites": [["Ba", "4e", 0, 0, 0.3611], ["Hf", "2a", 0, 0, 0], ["Se", "4e", 0, 0, 0.1644], ["S", "4c", 0, 0.5, 0]], "relaxed_in": "r²SCAN+rVV10", "starting_structure": "a calculated one from the Alexandria database"}, "ground_state": {"method": "r²SCAN+rVV10", "program": "our DFT code", "energy_above_hull_meV_per_atom": 0, "magnetic_order": "none"}, "notes_on_the_results": {"notes": ["VASP then ran HSE06 on two of the defect's structures and on the perfect cell, with the atoms held. Those are the states that were stable in r²SCAN or might become so, and the hybrid hasn't tested any other charge. The valence-band top is the perfect cell's highest level, moved by r²SCAN's step from its k-point to the true top, and the gap of 1.4 eV is HSE06's by our DFT code. These values leave out spin–orbit coupling, which narrows the ground state's gap by 0.11 eV.", "As the Fermi level rises through the gap, the defect's charge goes from +1 to 0. (+1/0) is shallow: no deeper state of its electron was found, and a hydrogen-like model with a calculated band mass of 0.28 free-electron masses binds it by under 0.01 eV. No negative state was found to be stable in the gap.", "Counting from the valence-band top, the study from r²SCAN+rVV10's energies, in the same gap, has (+1/0) shallow, under 0.01 eV from the conduction-band bottom by a hydrogen-like model.", "At a charge of +1, it has 1 Hf at 2.05 Å and 4 Ba at 3.54 to 3.64 Å, where Se had 1 Hf at 2.69 Å and 5 Ba at 3.22 to 3.52 Å (of which 1 Ba is now 3.85 Å away), and lies 0.6 Å off the site.", "The remaining notes are on the crystal's structure and ground state.", "At its size, the gap in r²SCAN+rVV10 is typically 20 to 40% too narrow, by our tests, and can be under half the real one."], "on_the_method": {"known_error": "Twenty donors' levels were 0.13 eV from measured ones on average, but the eight deeper than 0.1 eV were 0.3 off and the worst 1.2."}}, "run_times": {"this_property": ["Our DFT code, r²SCAN single point, 2 runs (7 atoms): 9 s (75 k-points) and 11 s (243 k-points) on 4 vCPUs (AMD EPYC).", "Our DFT code, r²SCAN single point with band energies, 2 runs (7 atoms, 147 k-points): 10 s (bands at 7 k-points) and 16 s (bands at 65 k-points) on 4 vCPUs (AMD EPYC).", "Our DFT code, HSE06 single point with band energies (7 atoms, 72 k-points, bands at 1 k-point): 33 s on 16 vCPUs (AMD EPYC).", "Our DFT code, r²SCAN single point with band energies (7 atoms, 147 k-points, bands at 4 k-points): 15 s on 4 vCPUs (Intel Xeon).", "Our DFT code, r²SCAN DFPT Γ-point phonons, permittivity and Born charges with their ground state (7 atoms, 147 k-points, further k-points of its own for the field's response): 24 s on 16 vCPUs (AMD EPYC).", "pydefect, finite-size charge corrections, 12 runs: 2 to 3 s each on 4 vCPUs, summing to 28 s.", "Its runs, timed or not, include those on the perfect crystal, and the semilocal search for the defect's structures."]}}